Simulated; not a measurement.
{"film": "amorphous Ga–Zn oxide (Ga:Zn = 1:1)", "defect": "an oxygen vacancy", "series": "Oxygen vacancies in amorphous Ga–Zn oxide (Ga:Zn = 1:1), from site to site", "method": "Plane-wave PAW DFT in our DFT code, at the one k-point (¼, ¼, ¼) and at the film's own fixed lattice. r²SCAN found the structures, with the middle of a smooth cutoff at 330 eV in the searches and then at 540 eV. HSE06, DD-PBE0 and HISS are single points at those structures, at 510 eV. DD-PBE0 has 1/ε∞ = 0.306 of exact exchange, by the film's calculated ε∞, and HISS is a double range-separated hybrid. An even number of electrons was relaxed without spin, and then tested for a lower magnetic state in r²SCAN, but in the hybrids only at saddles with a narrow gap. \"HSE06, relaxed\" is no single point, but has each structure converged again in HSE06. At each charge DFT relaxed starting structures about the site, and for a full shell that stayed there a learned potential proposed more. The lowest form at the site was taken, which needn't be the lowest in the cell. Where hops were searched, it then settled, step by step, into any lower minimum that it reaches with its electrons kept, either over less than 0.2 eV or, if that minimum is no hop away, by a way no higher than its lowest hop. Values are for the settled form unless they say otherwise. A vacancy lies at that O site of the perfect film which is left over when all O are matched to those by the least movement, so it can move while trapped electrons stay on some of the same metals. An ionised one often settles at another site, and its main level then includes that move. Annealing, which wasn't done, would let an ionised one find lower sites and the glass close up further about it, and so raise its levels. A formation energy has the Fermi level at the conduction edge, counts O from ½O₂ and H from ½H₂ at rest, and has Kumagai and Oba's correction for a charge's images. A level (q/q′) is the Fermi level at which those charges tie. Levels are counted from the same method's conduction edge in the perfect cell, with its atoms at rest, so a negative one is in the gap and a positive one in the band. That edge is at Γ, from a 2×2×2 mesh. Electrons that spread over more than a quarter of the atoms are the band's, and give no value. Atoms' shares and charges, lengths and harmonic wavenumbers are r²SCAN's. A free energy adds the ideal gas and three modes for each atom that comes or goes, and no other change in the film's vibrations or edges. To see whether the glass itself had relaxed, each full shell's form was undone, with any missing O put back in the best of up to 25 holes. A form one hop away wasn't, and may include such a gain. It's the end of one of the lowest few hops, and others may end lower. In, Ga and Zn count as bonded to O within 2.65, 2.35 and 2.5 Å, and to H within 2.45, 2.2 and 2.25. A bond to O is broken or made if it passes that by 0.15 Å on both sides. Coordinates are in Å from the O, the vacant site, the H or the middle of two H.", "film's_making": "The film is modelled by 8 cubic, periodic and stoichiometric cells of 162 atoms, with no surface and no hydrogen of their own. A learned potential cooled each from a melt, at 10 K/ps from 1,900 to 700 K, at no pressure. r²SCAN relaxed the cells to zero pressure, though a cube keeps a shear stress of about 1 GPa, and aged them: it put a vacancy (neutral, and +2) or a proton at each O, or a hydride beside each metal atom, relaxed, undid that and relaxed again, and kept any form that was over 0.04 eV lower with no O–O or metal–metal bond. A wider search can still find lower ones. A sputtered or ALD film isn't made so, and its structure may differ.", "known_errors": "At 34 sites r²SCAN's search was repeated with twice the effort and another seed. Of their 60 forms, 49 kept their energy within 0.05 eV. Seven came out lower, by up to 0.4 eV (about 30% of r²SCAN's gap), and four higher, by up to 0.75. Forms in five compositions were relaxed again in cells eight times as large, in r²SCAN at the lower cutoff and with no new search. Some bare vacancies then gave their electrons to the band, and fell by 0.4 to 1.5 eV (30% of r²SCAN's gap or more), so the small cell can hold forms that a film wouldn't. They were all three neutral ones whose filled level lay within 0.3 eV of the conduction edge, three of 13 from there to 0.7, and seven of nine at +1 within 0.6, but none of 13 deeper forms. With electrons kept at the defect, 39 levels moved by 0.05 eV (root mean square; 4% of that gap), and 81 formation energies by 0.06, but 20 others, in which more than five atoms move over 0.5 Å, by 0.18 (15%). At the same structures, 16 r²SCAN levels differed in VASP by 0.04 eV, and 40 formation energies by 0.07 (root mean squares; 3 and 5% of the gap). From each method's conduction edge, 29 levels lay on average 0.57 eV higher in r²SCAN than in the RPA with G₀W₀'s edge, and 0.40 higher in HSE06 (19 and 14% of G₀W₀'s gap). DD-PBE0's and HISS's differed from the RPA's by 2 and 5% of it (root mean squares), though their gaps are 17% wider. Where the ionised vacancy barely stays at its site, how far it settles depends on the search. ", "lab_check": "We found no measured thermodynamic level or formation energy of this defect in an amorphous film, so those and their trends with composition are unchecked. In crystalline ZnO, each method makes the vacancy deep, with no stable +1 charge, as is observed. Its filled level's depth there was 32% (1.0 eV) less than its absorption peak's energy in HSE06, which misses our bar of 0.8 eV, and 9 to 11% less in DD-PBE0 and HISS. With no bar set, 53 neutral vacancies' filled levels in amorphous InGaZnO₄ were compared with the mean optical depths of states in two sorts of transistor, which were put down to vacancies only by comparison with DFT. On average HSE06's were 17 and 31% too shallow, DD-PBE0's 36 and 13% too deep, and HISS's within 15%. HSE06's gap of amorphous InGaZnO₄ is 21% under measured ones, and DD-PBE0's and HISS's are 8 to 9% over.", "cell": {"atoms": "Ga36 Zn36 O90", "side_Å": 12.69, "film's_density_g/cm³": 5.17}, "site": "cell 7, site 87 (GaZn2), an O that was chosen at random, apart from its cell's others", "that_O_in_the_perfect_film": {"its_metals_(and_how_many_O_each_has)": "Ga at 1.80 Å (4 O), Zn at 1.85 Å (4 O), Zn at 1.96 Å (4 O)", "Bader_charge_e": -1.3, "electron's_potential_energy_over_the_mean_at_O_eV": 0.11, "atoms_within_3.5_Å_xyz": "O 0.00 0.00 0.00; Ga -0.10 -0.19 -1.78; Zn -1.30 1.17 0.63; Zn 0.47 -1.21 1.47; O 0.28 -2.92 0.41; O 1.53 0.10 -2.57; O -1.44 0.89 -2.48; O 2.41 -1.54 1.06; O -0.07 -1.98 -2.34; O -3.06 0.52 -0.02; O 2.01 0.74 2.46; Ga -0.85 -2.99 -1.03; O -0.76 -1.24 2.95; O -0.90 3.15 0.38; O -1.55 1.64 2.47; Ga 3.17 0.12 1.12"}, "cell's_gap_eV": {"r²SCAN": 1.85, "HSE06": 3.09, "DD-PBE0": 4.35, "HISS": 3.98, "HSE06, relaxed": 3.12}, "calculated_static_permittivity_in_the_correction": 10.8, "charges": [{"charge": "+2", "starting_structures": "28, of which 1 went to another place or bonding", "has_settled_at_another_O_site": {"its_metals_(and_how_many_O_each_has)": "Ga at 1.83 Å (4 O), Ga at 1.88 Å (4 O), Zn at 2.02 Å (4 O)", "Bader_charge_e": -1.33, "electron's_potential_energy_over_the_mean_at_O_eV": 0.25}, "from_the_chosen_site_Å": 2.96, "film's_change": {"furthest_move": "O by 3.14 Å", "move_over_0.5_Å": "9 O, 2 Zn and 5 Ga", "bonds_broken": "4 Ga–O and 5 Zn–O", "bonds_made": "5 Ga–O and 5 Zn–O"}, "atoms_within_3.5_Å_xyz": "Ga 1.66 0.17 -1.08; O 1.56 -1.42 -0.14; O 0.02 0.73 -2.00; O 1.86 1.37 0.29; Zn 0.29 2.06 1.26; Ga -1.50 -0.31 -2.10; O -1.29 -1.94 -1.16; Ga 0.16 -2.61 -0.14; O -2.72 0.30 -0.91; O -0.21 3.10 -0.31; O -1.01 1.67 2.60; Ga -0.28 2.63 -2.04; Zn -3.17 -1.40 -0.20", "formation_energy_eV": {"r²SCAN": 2.7, "HSE06": 3.09, "DD-PBE0": 4.17, "HISS": 3.94, "HSE06, relaxed": 3.12}, "of_which_the_images'_correction_in_r²SCAN_eV": 0.34, "formation_energy_at_the_chosen_site,_before_it_settles_eV": {"r²SCAN": 4.41, "HSE06": 4.81, "DD-PBE0": 5.93, "HISS": 5.85, "HSE06, relaxed": 4.83}}, {"charge": "+1", "starting_structures": "5, of which 2 gave electrons to the conduction band", "trapped_electrons": {"of_the_highest_filled_level": "Zn with 3 O has 35% (and gains 0.41 e), Zn with 4 O has 14% (and gains 0.16 e)", "closest_of_those_metals": "Zn–Zn at 2.73 Å, against 3.08 in the perfect film"}, "film's_change": {"furthest_move": "O by 1.15 Å", "move_over_0.5_Å": "4 O and 1 Ga", "bonds_broken": "2 Zn–O", "bonds_made": "2 Ga–O and 3 Zn–O"}, "trapped_electrons'_Kohn–Sham_level_eV": {"r²SCAN": -0.81, "HSE06": -1.37, "DD-PBE0": -2.46, "HISS": -1.9, "HSE06, relaxed": -1.38}, "formation_energy_eV": {"r²SCAN": 4.58, "HSE06": 4.78, "DD-PBE0": 5.43, "HISS": 5.61, "HSE06, relaxed": 4.79}, "of_which_the_images'_correction_in_r²SCAN_eV": 0.13}, {"charge": "0", "starting_structures": "31, of which 5 gave electrons to the conduction band", "trapped_electrons": {"in_a_bond_whose_level_is_mixed_with_r²SCAN's_highest_valence_state,_or_lies_under_it": "Ga with 3 O (and gains 0.64 e), Zn with 3 O (and gains 0.48 e)", "closest_of_those_metals": "Ga–Zn at 2.43 Å, against 3.01 in the perfect film"}, "film's_change": {"furthest_move": "Ga by 0.36 Å"}, "atoms_within_3.5_Å_xyz": "Ga -0.12 -0.07 -1.44; Zn -1.07 0.96 0.54; Zn 0.42 -1.05 1.42; O 1.50 0.14 -2.32; O 0.19 -2.75 0.43; O 2.31 -1.38 0.94; O -0.12 -1.83 -2.22; O -1.42 0.89 -2.47; O -3.01 0.50 -0.01; O -0.85 3.04 0.32; O -1.48 1.53 2.36; O 1.99 0.76 2.45; Ga -0.90 -2.96 -1.02; O -0.76 -1.24 2.93; Ga 3.20 0.19 1.12", "trapped_electrons'_Kohn–Sham_level_eV": {"HSE06": -2.77, "DD-PBE0": -3.92, "HISS": -3.47, "HSE06, relaxed": -2.71}, "formation_energy_eV": {"r²SCAN": 3.32, "HSE06": 3.19, "DD-PBE0": 3.3, "HISS": 3.58, "HSE06, relaxed": 3.18}, "a_lower_form_one_hop_away": {"hop": "the vacancy moves", "barrier_in_r²SCAN_eV": 1.84, "formation_energy_eV": {"r²SCAN": 3.23, "HSE06": 3.03, "DD-PBE0": 3.11, "HISS": 3.35, "HSE06, relaxed": 3.03}}}], "level_(+2/0)_from_the_conduction_edge_eV": {"r²SCAN": 0.31, "HSE06": 0.05, "DD-PBE0": -0.44, "HISS": -0.18, "HSE06, relaxed": 0.03}, "that_level_with_the_lower_forms_one_hop_away_eV": {"r²SCAN": 0.26, "HSE06": -0.03, "DD-PBE0": -0.53, "HISS": -0.3, "HSE06, relaxed": -0.04}, "stable_charge_at_the_conduction_edge,_before_any_hop": {"r²SCAN": "+2", "HSE06": "+2", "DD-PBE0": "0", "HISS": "0", "HSE06, relaxed": "+2"}, "those_methods_agree_on_it": false, "levels_with_every_charge_at_the_chosen_site_eV": {"(+2/0)": {"r²SCAN": -0.54, "HSE06": -0.81, "DD-PBE0": -1.31, "HISS": -1.14, "HSE06, relaxed": -0.83}, "(+2/+1)": {"r²SCAN": 0.17, "HSE06": -0.03, "DD-PBE0": -0.5, "HISS": -0.24, "HSE06, relaxed": -0.04}, "(+1/0)": {"r²SCAN": -1.26, "HSE06": -1.59, "DD-PBE0": -2.13, "HISS": -2.03, "HSE06, relaxed": -1.61}}, "correlation_energy_U_there,_the_second_electron's_level_less_the_first's_eV": {"r²SCAN": -1.43, "HSE06": -1.56, "DD-PBE0": -1.63, "HISS": -1.79, "HSE06, relaxed": -1.57}, "notes": ["At charge +2, it settled further once its search was pooled with another in this cell.", "At charge +2, the film doesn't go back once the defect is undone, but in r²SCAN stays 0.06 eV over where it began.", "In HSE06 and relaxed HSE06, the other charge is the stable one after that hop."], "note_on_the_runs": "A run of rough relaxations has up to four, with the time of all and the steps of the longest.", "run_times": ["rough r²SCAN relaxations of a search, in our DFT code, 49 runs (161 to 162 atoms): 62 to 2,095 s each on 4 vCPUs (AMD EPYC, AMD EPYC 9755, Intel Xeon).", "relaxations with a learned potential, and not DFT, 2 runs (161 atoms): 5 to 6 s each on one shared H100.", "r²SCAN relaxation and single point, in our DFT code, 5 runs (161 to 162 atoms): 238 to 356 s each on 8 vCPUs (AMD EPYC, AMD EPYC 9755, Intel Xeon).", "single points in HSE06, DD-PBE0, HISS, with the search for lower states, in our DFT code, 4 runs (161 atoms): 39 to 70 s each on one H100.", "HSE06 relaxation and single point, in our DFT code, 4 runs (161 atoms): 20 to 35 s each on one H100.", "the molecule O₂ in each method, in our DFT code (2 atoms): 79 s on one H200.", "r²SCAN force constants by finite differences, in our DFT code (162 atoms): 397 s on 8 vCPUs (Intel Xeon).", "rough r²SCAN relaxations of a search, in our DFT code (162 atoms): 8 s on one H200.", "r²SCAN relaxation and single point, in our DFT code (162 atoms): 11 s on one H200.", "single points in HSE06, DD-PBE0, HISS, with the search for lower states, in our DFT code (162 atoms): 34 s on one H200.", "HSE06 relaxation and single point, in our DFT code (162 atoms): 17 s on one H200.", "single points in r²SCAN, HSE06, DD-PBE0, HISS, with the search for lower states, in our DFT code (162 atoms): 113 s on one H200.", "single points in HSE06, with the search for lower states, in our DFT code (162 atoms): 30 s on one H200."]}